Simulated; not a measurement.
{"series": "Atoms on a site of Se, in monolayer SnSe", "what_changes": "what is put in", "about": "These values are gathered from the members' own records, and the series may have further members that aren't given here. A pair of members is compared in the methods that have both. The methods disagree on it if two put it in opposite orders, each by more than any stated margin, and it's otherwise too close to tell if one is within that margin. Signs are counted likewise. A percentage is null where the mean size is within the margin. Agreement between methods doesn't show that they're right.", "quantities": [{"quantity": "the neutral defect's formation energy, with every element from its own phase, in eV", "methods_and_checks": ["Plane-wave DFT, of single defects or pairs in free-standing monolayers, in cells of 72 to 252 sites at Γ, with no spin–orbit coupling. Each charge's lowest shape and spin was searched for, and charged cells are corrected to a lone defect. HSE06, r²SCAN+rVV10 and rev-vdW-DF2 are relaxed on their own lattices. The screened hybrid, whose exact exchange follows the sheet's screening, is a single point on HSE06's structure. X_Y is X on a site of Y, v a vacancy, ad an adatom and i an interstitial. The levels missed their lab check, by about 15% of the gap against 12 that were measured on substrates, and ordered those no better than chance. HSE06's type of doping was right in 24 of 26 cases. No formation energy was checked against a measurement."], "members": [{"member": "v_Se", "HSE06": 2.17, "r²SCAN+rVV10": 2.17, "rev-vdW-DF2": 1.87}, {"member": "H_Se", "note": "At the charge 0, r²SCAN+rVV10 has another shape or spin than HSE06, and rev-vdW-DF2 starts from that.", "HSE06": 2.47, "r²SCAN+rVV10": 2.4, "rev-vdW-DF2": 2.25}, {"member": "B_Se", "note": "At the charge 0 the same atoms were 0.3 eV lower as another defect, in HSE06, which isn't counted.", "HSE06": 4.25, "r²SCAN+rVV10": 4.14, "rev-vdW-DF2": 4.06}, {"member": "C_Se", "HSE06": 4.68, "r²SCAN+rVV10": 4.6, "rev-vdW-DF2": 4.47}, {"member": "N_Se", "note": "In rev-vdW-DF2 a carrier spreads over the cell, unlike in HSE06.", "HSE06": 2.91, "r²SCAN+rVV10": 2.42, "rev-vdW-DF2": 2.32}, {"member": "O_Se", "HSE06": -0.99, "r²SCAN+rVV10": -1.38, "rev-vdW-DF2": -1.38}, {"member": "F_Se", "note": "In rev-vdW-DF2 a carrier spreads over the cell, unlike in HSE06. At the charge 0, r²SCAN+rVV10 has another shape or spin than HSE06, and rev-vdW-DF2 starts from that.", "HSE06": -1.24, "r²SCAN+rVV10": -1.52, "rev-vdW-DF2": -1.67}, {"member": "Si_Se", "HSE06": 2.87, "r²SCAN+rVV10": 2.93, "rev-vdW-DF2": 2.64}, {"member": "P_Se", "note": "A carrier spreads over the cell, so this value depends on the cell's size. In r²SCAN+rVV10 it moves by +0.16 eV from Γ to the zone's boundary.", "HSE06": 1.84, "r²SCAN+rVV10": 1.68, "rev-vdW-DF2": 1.49}, {"member": "S_Se", "HSE06": -0.01, "r²SCAN+rVV10": -0.09, "rev-vdW-DF2": -0.13}, {"member": "Cl_Se", "note": "A carrier spreads over the cell, so this value depends on the cell's size. In r²SCAN+rVV10 it moves by +0.22 eV from Γ to the zone's boundary.", "HSE06": 0.43, "r²SCAN+rVV10": 0.14, "rev-vdW-DF2": -0.13}, {"member": "Ge_Se", "note": "At the charge 0, r²SCAN+rVV10 has another shape or spin than HSE06, and rev-vdW-DF2 starts from that.", "HSE06": 2.59, "r²SCAN+rVV10": 2.57, "rev-vdW-DF2": 2.27}, {"member": "As_Se", "note": "The defect overlaps its images, so this value depends on the cell's size. In r²SCAN+rVV10 it moves by +0.19 eV from Γ to the zone's boundary. In r²SCAN+rVV10 and rev-vdW-DF2 a carrier spreads over the cell, unlike in HSE06.", "HSE06": 1.65, "r²SCAN+rVV10": 1.56, "rev-vdW-DF2": 1.39}, {"member": "Br_Se", "note": "A carrier spreads over the cell, so this value depends on the cell's size. In r²SCAN+rVV10 it moves by +0.24 eV from Γ to the zone's boundary.", "HSE06": 0.74, "r²SCAN+rVV10": 0.73, "rev-vdW-DF2": 0.46}, {"member": "Pd_Se", "note": "Its reservoir is a metal that HSE06 suits poorly.", "HSE06": 0.8, "r²SCAN+rVV10": 1.11, "rev-vdW-DF2": 0.89}, {"member": "Sn_Se", "HSE06": 2.44, "r²SCAN+rVV10": 2.4, "rev-vdW-DF2": 2.17}, {"member": "Sb_Se", "note": "In rev-vdW-DF2 a carrier spreads over the cell, unlike in HSE06.", "HSE06": 1.83, "r²SCAN+rVV10": 1.8, "rev-vdW-DF2": 1.59}, {"member": "Te_Se", "HSE06": 0.42, "r²SCAN+rVV10": 0.5, "rev-vdW-DF2": 0.45}, {"member": "I_Se", "note": "A carrier spreads over the cell, so this value depends on the cell's size.", "HSE06": 1.27, "r²SCAN+rVV10": 1.29, "rev-vdW-DF2": 1.01}, {"member": "Au_Se", "HSE06": 1.81, "r²SCAN+rVV10": 1.83, "rev-vdW-DF2": 1.52}, {"member": "Bi_Se", "note": "In rev-vdW-DF2 a carrier spreads over the cell, unlike in HSE06.", "HSE06": 1.95, "r²SCAN+rVV10": 1.96, "rev-vdW-DF2": 1.72}], "agreement": {"margin": 0.1, "all methods": {"on_each_member's_sign": {"agree": 19, "disagree": 1, "too_close_to_tell": 1}, "on_each_pair's_order": {"agree": 195, "disagree": 1, "too_close_to_tell": 14}}, "r²SCAN+rVV10 against HSE06": {"on_each_member's_sign": {"agree": 20, "disagree": 0, "too_close_to_tell": 1}, "on_each_pair's_order": {"agree": 200, "disagree": 1, "too_close_to_tell": 9}, "mean_difference": -0.0781, "mean_absolute_difference_as_percent_of_the_mean_size": 6.7, "mean_absolute_difference_in_changes_between_members_as_percent_of_their_mean_size": 11.0}, "rev-vdW-DF2 against HSE06": {"on_each_member's_sign": {"agree": 19, "disagree": 1, "too_close_to_tell": 1}, "on_each_pair's_order": {"agree": 196, "disagree": 0, "too_close_to_tell": 14}, "mean_difference": -0.268, "mean_absolute_difference_as_percent_of_the_mean_size": 14.9, "mean_absolute_difference_in_changes_between_members_as_percent_of_their_mean_size": 10.0}}}, {"quantity": "the (+1/0) level, in eV above the middle of each method's own gap", "methods_and_checks": ["Plane-wave DFT, of single defects or pairs in free-standing monolayers, in cells of 72 to 252 sites at Γ, with no spin–orbit coupling. Each charge's lowest shape and spin was searched for, and charged cells are corrected to a lone defect. HSE06, r²SCAN+rVV10 and rev-vdW-DF2 are relaxed on their own lattices. The screened hybrid, whose exact exchange follows the sheet's screening, is a single point on HSE06's structure. X_Y is X on a site of Y, v a vacancy, ad an adatom and i an interstitial. The levels missed their lab check, by about 15% of the gap against 12 that were measured on substrates, and ordered those no better than chance. HSE06's type of doping was right in 24 of 26 cases. No formation energy was checked against a measurement."], "members": [{"member": "v_Se", "note": "HSE06's gap is 1.60 eV. At the charge +1, r²SCAN+rVV10 has another shape or spin than HSE06, and rev-vdW-DF2 starts from that.", "HSE06": -0.31, "screened hybrid": -0.36, "r²SCAN+rVV10": -0.36, "rev-vdW-DF2": -0.29}, {"member": "H_Se", "note": "HSE06's gap is 1.60 eV. At the charge 0, r²SCAN+rVV10 has another shape or spin than HSE06, and rev-vdW-DF2 starts from that. In HSE06 the charge 0 is never the lowest (negative U).", "HSE06": 0.35, "screened hybrid": 0.31, "r²SCAN+rVV10": 0.25, "rev-vdW-DF2": 0.32}, {"member": "B_Se", "note": "HSE06's gap is 1.60 eV. At the charge +1 the same atoms were 0.2 eV lower as another defect, in r²SCAN+rVV10's rough search, which isn't counted. At the charge 0 the same atoms were 0.3 eV lower as another defect, in HSE06, which isn't counted.", "HSE06": -0.17, "screened hybrid": -0.25, "r²SCAN+rVV10": -0.33, "rev-vdW-DF2": -0.11}, {"member": "C_Se", "note": "HSE06's gap is 1.60 eV. The defect overlaps its images, so this value depends on the cell's size. In r²SCAN+rVV10 it moves by -0.15 eV from Γ to the zone's boundary. In HSE06 the charge +1 is never the lowest (negative U).", "HSE06": -0.91, "screened hybrid": -0.95, "r²SCAN+rVV10": -0.84}, {"member": "N_Se", "note": "HSE06's gap is 1.60 eV. In rev-vdW-DF2 a carrier spreads over the cell, unlike in HSE06. In HSE06 the charge 0 is never the lowest (negative U).", "HSE06": -0.38, "screened hybrid": -0.5, "r²SCAN+rVV10": -0.58, "rev-vdW-DF2": -0.59}, {"member": "O_Se", "note": "HSE06's gap is 1.60 eV. In HSE06 the charge +1 is never the lowest (negative U).", "HSE06": -1.19, "screened hybrid": -1.25}, {"member": "F_Se", "note": "HSE06's gap is 1.60 eV. In rev-vdW-DF2 a carrier spreads over the cell, unlike in HSE06. At the charge 0, r²SCAN+rVV10 has another shape or spin than HSE06, and rev-vdW-DF2 starts from that. In HSE06 the charge 0 is never the lowest (negative U).", "HSE06": 0.44, "screened hybrid": 0.38, "r²SCAN+rVV10": 0.33, "rev-vdW-DF2": 0.25}, {"member": "Si_Se", "note": "HSE06's gap is 1.60 eV.", "HSE06": -0.59, "screened hybrid": -0.65, "r²SCAN+rVV10": -0.55, "rev-vdW-DF2": -0.49}, {"member": "P_Se", "note": "HSE06's gap is 1.60 eV. A carrier spreads over the cell at one of the two charges, so this value depends on the cell's size. In r²SCAN+rVV10 it moves by +0.18 eV from Γ to the zone's boundary. At the charge +1 the carrier is lower when spread over the cell in r²SCAN+rVV10, where a higher state that holds it is counted.", "HSE06": -0.55, "screened hybrid": -0.59, "r²SCAN+rVV10": -0.81, "rev-vdW-DF2": -0.75}, {"member": "S_Se", "note": "No such level was found in or near the gap."}, {"member": "Cl_Se", "note": "HSE06's gap is 1.60 eV. A carrier spreads over the cell, so this is a shallow, band-like level whose depth is mostly set by the cell's size, above all in the screened hybrid. In r²SCAN+rVV10 it moves by +0.23 eV from Γ to the zone's boundary. In HSE06 the charge 0 is never the lowest (negative U).", "HSE06": 0.52, "screened hybrid": 0.59, "r²SCAN+rVV10": 0.44, "rev-vdW-DF2": 0.32}, {"member": "Ge_Se", "note": "HSE06's gap is 1.60 eV. At the charge 0, r²SCAN+rVV10 has another shape or spin than HSE06, and rev-vdW-DF2 starts from that. In HSE06 the charge +1 is never the lowest (negative U).", "HSE06": -0.49, "screened hybrid": -0.52, "r²SCAN+rVV10": -0.55, "rev-vdW-DF2": -0.44}, {"member": "As_Se", "note": "HSE06's gap is 1.60 eV. The defect overlaps its images, so this value depends on the cell's size. In r²SCAN+rVV10 it moves by +0.14 eV from Γ to the zone's boundary. In r²SCAN+rVV10 and r²SCAN+rVV10 with spin–orbit coupling a carrier spreads over the cell, unlike in HSE06. At the charge +1 the carrier is lower when spread over the cell in r²SCAN+rVV10, where a higher state that holds it is counted.", "HSE06": -0.59, "screened hybrid": -0.65, "r²SCAN+rVV10": -0.77}, {"member": "Br_Se", "note": "HSE06's gap is 1.60 eV. A carrier spreads over the cell, so this is a shallow, band-like level whose depth is mostly set by the cell's size, above all in the screened hybrid. In r²SCAN+rVV10 it moves by +0.25 eV from Γ to the zone's boundary. In HSE06 the charge 0 is never the lowest (negative U).", "HSE06": 0.52, "screened hybrid": 0.6, "r²SCAN+rVV10": 0.44, "rev-vdW-DF2": 0.32}, {"member": "Pd_Se", "note": "HSE06's gap is 1.60 eV.", "HSE06": -0.77, "screened hybrid": -0.84}, {"member": "Sn_Se", "note": "HSE06's gap is 1.60 eV. In HSE06 the charge +1 is never the lowest (negative U).", "HSE06": -0.46, "screened hybrid": -0.51, "r²SCAN+rVV10": -0.5, "rev-vdW-DF2": -0.37}, {"member": "Sb_Se", "note": "HSE06's gap is 1.60 eV. The defect overlaps its images, so this value depends on the cell's size. In r²SCAN+rVV10 it moves by -0.16 eV from Γ to the zone's boundary. At the charge +1, r²SCAN+rVV10 has another shape or spin than HSE06, and rev-vdW-DF2 starts from that.", "HSE06": -0.48, "screened hybrid": -0.56, "r²SCAN+rVV10": -0.55}, {"member": "Te_Se", "note": "No such level was found in or near the gap."}, {"member": "I_Se", "note": "HSE06's gap is 1.60 eV. A carrier spreads over the cell, so this is a shallow, band-like level whose depth is mostly set by the cell's size, above all in the screened hybrid. In r²SCAN+rVV10 it moves by +0.01 eV from Γ to the zone's boundary. In HSE06 the charge 0 is never the lowest (negative U).", "HSE06": 0.54, "screened hybrid": 0.61, "r²SCAN+rVV10": 0.43, "rev-vdW-DF2": 0.33}, {"member": "Au_Se", "note": "HSE06's gap is 1.60 eV.", "HSE06": 0.1, "screened hybrid": 0.02, "r²SCAN+rVV10": 0.04, "rev-vdW-DF2": 0.13}, {"member": "Bi_Se", "note": "HSE06's gap is 1.60 eV. At the charge +1, r²SCAN+rVV10 has another shape or spin than HSE06, and rev-vdW-DF2 starts from that.", "HSE06": -0.42, "screened hybrid": -0.49, "r²SCAN+rVV10": -0.5}], "agreement": {"margin": 0.1, "all methods": {"on_each_member's_sign": {"agree": 18, "disagree": 0, "too_close_to_tell": 1}, "on_each_pair's_order": {"agree": 131, "disagree": 1, "too_close_to_tell": 39}}, "screened hybrid against HSE06": {"on_each_member's_sign": {"agree": 18, "disagree": 0, "too_close_to_tell": 1}, "on_each_pair's_order": {"agree": 141, "disagree": 0, "too_close_to_tell": 30}, "mean_difference": -0.0405, "mean_absolute_difference_as_percent_of_the_mean_size": 12.4, "mean_absolute_difference_in_changes_between_members_as_percent_of_their_mean_size": 9.3}, "r²SCAN+rVV10 against HSE06": {"on_each_member's_sign": {"agree": 16, "disagree": 0, "too_close_to_tell": 1}, "on_each_pair's_order": {"agree": 103, "disagree": 0, "too_close_to_tell": 33}, "mean_difference": -0.09, "mean_absolute_difference_as_percent_of_the_mean_size": 22.4, "mean_absolute_difference_in_changes_between_members_as_percent_of_their_mean_size": 16.6}, "rev-vdW-DF2 against HSE06": {"on_each_member's_sign": {"agree": 12, "disagree": 0, "too_close_to_tell": 1}, "on_each_pair's_order": {"agree": 58, "disagree": 1, "too_close_to_tell": 19}, "mean_difference": -0.0685, "mean_absolute_difference_as_percent_of_the_mean_size": 29.3, "mean_absolute_difference_in_changes_between_members_as_percent_of_their_mean_size": 28.1}}}, {"quantity": "the (0/-1) level, in eV above the middle of each method's own gap", "methods_and_checks": ["Plane-wave DFT, of single defects or pairs in free-standing monolayers, in cells of 72 to 252 sites at Γ, with no spin–orbit coupling. Each charge's lowest shape and spin was searched for, and charged cells are corrected to a lone defect. HSE06, r²SCAN+rVV10 and rev-vdW-DF2 are relaxed on their own lattices. The screened hybrid, whose exact exchange follows the sheet's screening, is a single point on HSE06's structure. X_Y is X on a site of Y, v a vacancy, ad an adatom and i an interstitial. The levels missed their lab check, by about 15% of the gap against 12 that were measured on substrates, and ordered those no better than chance. HSE06's type of doping was right in 24 of 26 cases. No formation energy was checked against a measurement."], "members": [{"member": "v_Se", "note": "HSE06's gap is 1.60 eV. In HSE06 the charge -1 is never the lowest (negative U).", "HSE06": 0.46, "screened hybrid": 0.38, "r²SCAN+rVV10": 0.37, "rev-vdW-DF2": 0.46}, {"member": "H_Se", "note": "HSE06's gap is 1.60 eV. At the charge 0, r²SCAN+rVV10 has another shape or spin than HSE06, and rev-vdW-DF2 starts from that. At the charge -1 the same atoms were 0.3 eV lower as another defect, in r²SCAN+rVV10's rough search, which isn't counted. In HSE06 the charge 0 is never the lowest (negative U).", "HSE06": -0.04, "screened hybrid": -0.1, "r²SCAN+rVV10": -0.04, "rev-vdW-DF2": 0.09}, {"member": "B_Se", "note": "HSE06's gap is 1.60 eV. At the charge -1, r²SCAN+rVV10 has another shape or spin than HSE06, and rev-vdW-DF2 starts from that. At the charge 0 the same atoms were 0.3 eV lower as another defect, in HSE06, which isn't counted.", "HSE06": -0.02, "screened hybrid": -0.02, "r²SCAN+rVV10": -0.02, "rev-vdW-DF2": -0.04}, {"member": "C_Se", "note": "HSE06's gap is 1.60 eV. In HSE06 the charge -1 is never the lowest (negative U).", "HSE06": 0.14, "screened hybrid": -0.02, "r²SCAN+rVV10": -0.12, "rev-vdW-DF2": -0.04}, {"member": "N_Se", "note": "HSE06's gap is 1.60 eV. In rev-vdW-DF2 a carrier spreads over the cell, unlike in HSE06. In HSE06 the charge 0 is never the lowest (negative U).", "HSE06": -0.47, "screened hybrid": -0.48, "r²SCAN+rVV10": -0.42, "rev-vdW-DF2": -0.31}, {"member": "O_Se", "note": "HSE06's gap is 1.60 eV. In HSE06 and the screened hybrid the perfect sheet's own level for trapped electrons is deeper than this one or within 0.2 eV of it, so in this step the defect holds them little better, if at all. In HSE06 the charge -1 is never the lowest (negative U).", "HSE06": 0.86, "screened hybrid": 0.82, "r²SCAN+rVV10": 0.8}, {"member": "F_Se", "note": "HSE06's gap is 1.60 eV. In rev-vdW-DF2 a carrier spreads over the cell, unlike in HSE06. At the charge 0, r²SCAN+rVV10 has another shape or spin than HSE06, and rev-vdW-DF2 starts from that. In HSE06 the charge 0 is never the lowest (negative U).", "HSE06": 0.18, "screened hybrid": 0.16, "r²SCAN+rVV10": 0.16, "rev-vdW-DF2": 0.24}, {"member": "Si_Se", "note": "HSE06's gap is 1.60 eV.", "HSE06": 0.15, "screened hybrid": 0.07, "r²SCAN+rVV10": -0.05, "rev-vdW-DF2": 0.12}, {"member": "P_Se", "note": "HSE06's gap is 1.60 eV. A carrier spreads over the cell, so this is a shallow, band-like level whose depth is mostly set by the cell's size, above all in the screened hybrid. In r²SCAN+rVV10 it moves by -0.15 eV from Γ to the zone's boundary.", "HSE06": -0.47, "screened hybrid": -0.54, "r²SCAN+rVV10": -0.41, "rev-vdW-DF2": -0.27}, {"member": "S_Se", "note": "No such level was found in or near the gap."}, {"member": "Cl_Se", "note": "HSE06's gap is 1.60 eV. A carrier spreads over the cell at one of the two charges, so this value depends on the cell's size. In r²SCAN+rVV10 it moves by -0.23 eV from Γ to the zone's boundary. At the charge -1 the same atoms were 0.2 eV lower as another defect, in r²SCAN+rVV10's rough search, which isn't counted. In HSE06 the charge 0 is never the lowest (negative U).", "HSE06": 0.28, "screened hybrid": 0.15, "r²SCAN+rVV10": 0.26, "rev-vdW-DF2": 0.38}, {"member": "Ge_Se", "note": "HSE06's gap is 1.60 eV. At the charge 0, r²SCAN+rVV10 has another shape or spin than HSE06, and rev-vdW-DF2 starts from that.", "HSE06": 0.07, "screened hybrid": -0.06, "r²SCAN+rVV10": -0.04, "rev-vdW-DF2": 0.11}, {"member": "As_Se", "note": "HSE06's gap is 1.60 eV. The defect overlaps its images, so this value depends on the cell's size. In r²SCAN+rVV10 it moves by -0.18 eV from Γ to the zone's boundary. In r²SCAN+rVV10, rev-vdW-DF2 and r²SCAN+rVV10 with spin–orbit coupling a carrier spreads over the cell, unlike in HSE06.", "HSE06": -0.4, "screened hybrid": -0.47, "r²SCAN+rVV10": -0.36, "rev-vdW-DF2": -0.23}, {"member": "Br_Se", "note": "HSE06's gap is 1.60 eV. A carrier spreads over the cell at one of the two charges, so this value depends on the cell's size. In r²SCAN+rVV10 it moves by -0.24 eV from Γ to the zone's boundary. In HSE06 the charge 0 is never the lowest (negative U).", "HSE06": 0.25, "screened hybrid": 0.15, "r²SCAN+rVV10": 0.26, "rev-vdW-DF2": 0.34}, {"member": "Pd_Se", "note": "HSE06's gap is 1.60 eV.", "HSE06": 0.49, "screened hybrid": 0.43, "r²SCAN+rVV10": 0.46, "rev-vdW-DF2": 0.46}, {"member": "Sn_Se", "note": "HSE06's gap is 1.60 eV.", "HSE06": 0.21, "screened hybrid": 0.11, "r²SCAN+rVV10": 0.14, "rev-vdW-DF2": 0.24}, {"member": "Sb_Se", "note": "HSE06's gap is 1.60 eV. In rev-vdW-DF2 a carrier spreads over the cell, unlike in HSE06.", "HSE06": -0.28, "screened hybrid": -0.32, "r²SCAN+rVV10": -0.24, "rev-vdW-DF2": -0.16}, {"member": "Te_Se", "note": "No such level was found in or near the gap."}, {"member": "I_Se", "note": "HSE06's gap is 1.60 eV. A carrier spreads over the cell at one of the two charges, so this value depends on the cell's size. In r²SCAN+rVV10 it moves by -0.01 eV from Γ to the zone's boundary. In HSE06 the charge 0 is never the lowest (negative U).", "HSE06": 0.24, "screened hybrid": 0.1, "r²SCAN+rVV10": 0.23, "rev-vdW-DF2": 0.26}, {"member": "Au_Se", "note": "HSE06's gap is 1.60 eV.", "HSE06": 0.32, "screened hybrid": 0.32, "r²SCAN+rVV10": 0.32, "rev-vdW-DF2": 0.28}, {"member": "Bi_Se", "note": "HSE06's gap is 1.60 eV. In rev-vdW-DF2 a carrier spreads over the cell, unlike in HSE06.", "HSE06": -0.19, "screened hybrid": -0.22, "r²SCAN+rVV10": -0.16, "rev-vdW-DF2": -0.11}], "agreement": {"margin": 0.1, "all methods": {"on_each_member's_sign": {"agree": 13, "disagree": 1, "too_close_to_tell": 5}, "on_each_pair's_order": {"agree": 127, "disagree": 1, "too_close_to_tell": 43}}, "screened hybrid against HSE06": {"on_each_member's_sign": {"agree": 13, "disagree": 0, "too_close_to_tell": 6}, "on_each_pair's_order": {"agree": 135, "disagree": 0, "too_close_to_tell": 36}, "mean_difference": -0.0695, "mean_absolute_difference_as_percent_of_the_mean_size": 23.9, "mean_absolute_difference_in_changes_between_members_as_percent_of_their_mean_size": 14.2}, "r²SCAN+rVV10 against HSE06": {"on_each_member's_sign": {"agree": 14, "disagree": 1, "too_close_to_tell": 4}, "on_each_pair's_order": {"agree": 134, "disagree": 0, "too_close_to_tell": 37}, "mean_difference": -0.0337, "mean_absolute_difference_as_percent_of_the_mean_size": 19.9, "mean_absolute_difference_in_changes_between_members_as_percent_of_their_mean_size": 22.6}, "rev-vdW-DF2 against HSE06": {"on_each_member's_sign": {"agree": 14, "disagree": 0, "too_close_to_tell": 4}, "on_each_pair's_order": {"agree": 112, "disagree": 1, "too_close_to_tell": 40}, "mean_difference": 0.05, "mean_absolute_difference_as_percent_of_the_mean_size": 32.2, "mean_absolute_difference_in_changes_between_members_as_percent_of_their_mean_size": 30.7}}}]}